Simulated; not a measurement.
{"material": "amorphous Nb₀.₈Sn₀.₂O₁.₇₅N₀.₄₄ on 4H-SiC", "family": "amorphous insulators on GaN and silicon carbide", "design": {"channel": "4H-SiC", "host": "Nb", "guest": "Sn", "share": 0.2, "nitrogen": 0.2}, "what": "one periodic stack of amorphous Nb₀.₈Sn₀.₂O₁.₇₅N₀.₄₄ and 4H-SiC(0001), with two interfaces", "formula": "Nb24Sn6C120H24N16O60Si120", "method": "Quenched from the melt with the learned potential PET-MAD, and partly relaxed in r²SCAN with the channel's inner planes held. The barriers use this stack's line-up, HSE06 edges for the channel, and dielectric-dependent PBE0 edges for the vibrating glass. The channel is two mirrored halves, whose backs are capped with hydrogen and face each other across a gap.", "check_against_measurements": {"summary": "Barriers for holes were compared with 18 photoemission values from three groups, mostly of simple oxides on GaN. A change of insulator within one group's values was 0.63 eV off, against 1.03 eV for predicting no change, but among the metal oxides alone it was hardly better than predicting no change. Barriers for electrons failed the same check (1.6 eV off, no better than no change), and oxynitrides, the interface's own dipole and the other properties are unchecked.", "properties": {"barrier for holes": {"bar": "missed, with an error in a change of 0.63 eV, where 0.5 was allowed and predicting no change gives 1.03", "least_change_taken_as_resolved": "0.65 eV"}}, "failed": {"barrier for electrons": "an error in a change of 1.63 eV, against a bar of 0.50 and 1.60 for predicting no change"}}, "known_limit": "Against 12 measured cases on GaN and SiC, ten of this method's conduction edges were within about 0.8 eV, as often high as low. MgO's was about 3 eV too low, and that of an oxide of Al and Ti 1.5 eV too high. So a change in the barrier for electrons between insulators was no better than predicting none.", "caveats": ["By our own rule, a cell is partly crystallised if its cations' strongest Bragg peak is over half a perfect crystal's. Glassy ones have 0.15 to 0.4 of it, and some lie between.", "The hybrid's gaps of these glasses can miss those of real films by about 2 eV either way. Silica's is 9.9 eV against a measured 8.9 (Afanas'ev and Stesmans, 2000), and MgO's barriers on GaN are 2.3 eV for holes and 0.1 for electrons, against a measured 1.2 and 2.8 (Supardan and colleagues, 2019)."], "quench_ps": 13.8, "partly_crystallised": false, "strongest_bragg_peak_of_the_cations": 0.244, "barriers_ev": {"electrons": -0.657, "holes": 1.301}, "r2scan_gap_at_one_k_point_ev": 1.817, "largest_force_left_ev_angstrom": 0.07, "structure_from_learned_potential": {"lattice_angstrom": [[9.228, 5.328, 0.0], [-9.228, 5.328, 0.0], [0.0, 0.0, 45.895]], "sites_fractional": [["Si", 0.0003, 0.5014, 0.5965], ["Si", 0.1643, 0.8376, 0.5958], ["Si", 0.9975, 0.0036, 0.5975], ["Si", 0.1687, 0.3351, 0.5968], ["Si", 0.3322, 0.6695, 0.5968], ["Si", 0.335, 0.1739, 0.5991], ["Si", 0.5016, 0.5021, 0.5969], ["Si", 0.6669, 0.8357, 0.598], ["Si", 0.4979, 0.9991, 0.5962], ["Si", 0.6627, 0.3271, 0.5993], ["Si", 0.8312, 0.6692, 0.597], ["Si", 0.8348, 0.1674, 0.5955], ["C", 0.166, 0.6699, 0.583], ["C", 0.3326, 0.0047, 0.5837], ["C", 0.1672, 0.1679, 0.584], ["C", 0.3345, 0.5034, 0.5835], ["C", 0.4991, 0.8333, 0.5835], ["C", 0.5017, 0.3348, 0.584], ["C", 0.666, 0.669, 0.5837], ["C", 0.8323, 0.0003, 0.5823], ["C", 0.6656, 0.166, 0.5835], ["C", 0.83, 0.4985, 0.5845], ["C", 0.9977, 0.8358, 0.5837], ["C", 0.0021, 0.3358, 0.583], ["Si", 0.1666, 0.6672, 0.542], ["Si", 0.3332, 0.0014, 0.5425], ["Si", 0.1668, 0.1667, 0.5427], ["Si", 0.3337, 0.5007, 0.5423], ["Si", 0.5, 0.8332, 0.5423], ["Si", 0.5005, 0.3333, 0.5427], ["Si", 0.6665, 0.6671, 0.5425], ["Si", 0.833, 0.9997, 0.542], ["Si", 0.6662, 0.1668, 0.5423], ["Si", 0.832, 0.4991, 0.5428], ["Si", 0.9993, 0.8339, 0.5423], ["Si", 0.0006, 0.3337, 0.5421], ["C", 0.1667, 0.5, 0.5287], ["C", 0.3333, 0.8333, 0.5287], ["C", 0.1667, 1.0, 0.5287], ["C", 0.3333, 0.3333, 0.5287], ["C", 0.5, 0.6667, 0.5287], ["C", 0.5, 0.1667, 0.5287], ["C", 0.6667, 0.5, 0.5287], ["C", 0.8333, 0.8333, 0.5287], ["C", 0.6667, 1.0, 0.5287], ["C", 0.8333, 0.3333, 0.5287], ["C", 0.0, 0.6667, 0.5287], ["C", 0.0, 0.1667, 0.5287], ["Si", 0.1667, 0.5, 0.4874], ["Si", 0.3333, 0.8333, 0.4874], ["Si", 0.1667, 1.0, 0.4874], ["Si", 0.3333, 0.3333, 0.4874], ["Si", 0.5, 0.6667, 0.4874], ["Si", 0.5, 0.1667, 0.4874], ["Si", 0.6667, 0.5, 0.4874], ["Si", 0.8333, 0.8333, 0.4874], ["Si", 0.6667, 1.0, 0.4874], ["Si", 0.8333, 0.3333, 0.4874], ["Si", 0.0, 0.6667, 0.4874], ["Si", 0.0, 0.1667, 0.4874], ["C", 0.1667, 0.6667, 0.4736], ["C", 0.3333, 0.0, 0.4736], ["C", 0.1667, 0.1667, 0.4736], ["C", 0.3333, 0.5, 0.4736], ["C", 0.5, 0.8333, 0.4736], ["C", 0.5, 0.3333, 0.4736], ["C", 0.6667, 0.6667, 0.4736], ["C", 0.8333, 0.0, 0.4736], ["C", 0.6667, 0.1667, 0.4736], ["C", 0.8333, 0.5, 0.4736], ["C", 0.0, 0.8333, 0.4736], ["C", 0.0, 0.3333, 0.4736], ["Si", 0.1667, 0.6667, 0.4325], ["Si", 0.3333, 0.0, 0.4325], ["Si", 0.1667, 0.1667, 0.4325], ["Si", 0.3333, 0.5, 0.4325], ["Si", 0.5, 0.8333, 0.4325], ["Si", 0.5, 0.3333, 0.4325], ["Si", 0.6667, 0.6667, 0.4325], ["Si", 0.8333, 0.0, 0.4325], ["Si", 0.6667, 0.1667, 0.4325], ["Si", 0.8333, 0.5, 0.4325], ["Si", 0.0, 0.8333, 0.4325], ["Si", 0.0, 0.3333, 0.4325], ["C", 1.0, 0.5, 0.4189], ["C", 0.1667, 0.8333, 0.4189], ["C", 0.0, 0.0, 0.4189], ["C", 0.1667, 0.3333, 0.4189], ["C", 0.3333, 0.6667, 0.4189], ["C", 0.3333, 0.1667, 0.4189], ["C", 0.5, 0.5, 0.4189], ["C", 0.6667, 0.8333, 0.4189], ["C", 0.5, 1.0, 0.4189], ["C", 0.6667, 0.3333, 0.4189], ["C", 0.8333, 0.6667, 0.4189], ["C", 0.8333, 0.1667, 0.4189], ["Si", 1.0, 0.5, 0.3777], ["Si", 0.1667, 0.8333, 0.3777], ["Si", 0.0, 0.0, 0.3777], ["Si", 0.1667, 0.3333, 0.3777], ["Si", 0.3333, 0.6667, 0.3777], ["Si", 0.3333, 0.1667, 0.3777], ["Si", 0.5, 0.5, 0.3777], ["Si", 0.6667, 0.8333, 0.3777], ["Si", 0.5, 1.0, 0.3777], ["Si", 0.6667, 0.3333, 0.3777], ["Si", 0.8333, 0.6667, 0.3777], ["Si", 0.8333, 0.1667, 0.3777], ["C", 0.1667, 0.6667, 0.3639], ["C", 0.3333, 0.0, 0.3639], ["C", 0.1667, 0.1667, 0.3639], ["C", 0.3333, 0.5, 0.3639], ["C", 0.5, 0.8333, 0.3639], ["C", 0.5, 0.3333, 0.3639], ["C", 0.6667, 0.6667, 0.3639], ["C", 0.8333, 0.0, 0.3639], ["C", 0.6667, 0.1667, 0.3639], ["C", 0.8333, 0.5, 0.3639], ["C", 0.0, 0.8333, 0.3639], ["C", 0.0, 0.3333, 0.3639], ["H", 0.1667, 0.6667, 0.3406], ["H", 0.3333, 0.0, 0.3406], ["H", 0.1667, 0.1667, 0.3406], ["H", 0.3333, 0.5, 0.3406], ["H", 0.5, 0.8333, 0.3406], ["H", 0.5, 0.3333, 0.3406], ["H", 0.6667, 0.6667, 0.3406], ["H", 0.8333, 0.0, 0.3406], ["H", 0.6667, 0.1667, 0.3406], ["H", 0.8333, 0.5, 0.3406], ["H", 0.0, 0.8333, 0.3406], ["H", 0.0, 0.3333, 0.3406], ["Si", 0.0004, 0.5069, 0.9977], ["Si", 0.1674, 0.8384, 0.0007], ["Si", 0.9979, 0.0001, 0.0009], ["Si", 0.1651, 0.3377, 0.0017], ["Si", 0.3331, 0.6717, 0.9995], ["Si", 0.3329, 0.1702, 0.0006], ["Si", 0.5, 0.5037, 0.9992], ["Si", 0.6678, 0.8406, 0.9977], ["Si", 0.5019, 0.0049, 0.0012], ["Si", 0.6612, 0.334, 0.9995], ["Si", 0.8303, 0.6705, 0.999], ["Si", 0.8347, 0.1712, 1.0], ["C", 0.1652, 0.6697, 0.0135], ["C", 0.3343, 0.0047, 0.0142], ["C", 0.1653, 0.1684, 0.0139], ["C", 0.3338, 0.5041, 0.0131], ["C", 0.5013, 0.837, 0.0136], ["C", 0.498, 0.3366, 0.0141], ["C", 0.6651, 0.6714, 0.0127], ["C", 0.8337, 0.0034, 0.0138], ["C", 0.6677, 0.1715, 0.0138], ["C", 0.8311, 0.5024, 0.0117], ["C", 0.9984, 0.8341, 0.0136], ["C", 0.9995, 0.3399, 0.0133], ["Si", 0.1661, 0.6668, 0.0546], ["Si", 0.3337, 0.0008, 0.0551], ["Si", 0.1664, 0.1668, 0.0551], ["Si", 0.3339, 0.5011, 0.0546], ["Si", 0.5006, 0.8337, 0.0546], ["Si", 0.4997, 0.3339, 0.0549], ["Si", 0.6663, 0.6677, 0.0542], ["Si", 0.833, 0.0002, 0.0547], ["Si", 0.6669, 0.1676, 0.0548], ["Si", 0.8331, 0.5004, 0.054], ["Si", 0.9993, 0.833, 0.0548], ["Si", 0.9997, 0.3349, 0.0546], ["C", 0.1667, 0.5, 0.0685], ["C", 0.3333, 0.8333, 0.0685], ["C", 0.1667, 1.0, 0.0685], ["C", 0.3333, 0.3333, 0.0685], ["C", 0.5, 0.6667, 0.0685], ["C", 0.5, 0.1667, 0.0685], ["C", 0.6667, 0.5, 0.0685], ["C", 0.8333, 0.8333, 0.0685], ["C", 0.6667, 1.0, 0.0685], ["C", 0.8333, 0.3333, 0.0685], ["C", 0.0, 0.6667, 0.0685], ["C", 0.0, 0.1667, 0.0685], ["Si", 0.1667, 0.5, 0.1097], ["Si", 0.3333, 0.8333, 0.1097], ["Si", 0.1667, 1.0, 0.1097], ["Si", 0.3333, 0.3333, 0.1097], ["Si", 0.5, 0.6667, 0.1097], ["Si", 0.5, 0.1667, 0.1097], ["Si", 0.6667, 0.5, 0.1097], ["Si", 0.8333, 0.8333, 0.1097], ["Si", 0.6667, 1.0, 0.1097], ["Si", 0.8333, 0.3333, 0.1097], ["Si", 0.0, 0.6667, 0.1097], ["Si", 0.0, 0.1667, 0.1097], ["C", 0.1667, 0.6667, 0.1235], ["C", 0.3333, 0.0, 0.1235], ["C", 0.1667, 0.1667, 0.1235], ["C", 0.3333, 0.5, 0.1235], ["C", 0.5, 0.8333, 0.1235], ["C", 0.5, 0.3333, 0.1235], ["C", 0.6667, 0.6667, 0.1235], ["C", 0.8333, 0.0, 0.1235], ["C", 0.6667, 0.1667, 0.1235], ["C", 0.8333, 0.5, 0.1235], ["C", 0.0, 0.8333, 0.1235], ["C", 0.0, 0.3333, 0.1235], ["Si", 0.1667, 0.6667, 0.1646], ["Si", 0.3333, 0.0, 0.1646], ["Si", 0.1667, 0.1667, 0.1646], ["Si", 0.3333, 0.5, 0.1646], ["Si", 0.5, 0.8333, 0.1646], ["Si", 0.5, 0.3333, 0.1646], ["Si", 0.6667, 0.6667, 0.1646], ["Si", 0.8333, 0.0, 0.1646], ["Si", 0.6667, 0.1667, 0.1646], ["Si", 0.8333, 0.5, 0.1646], ["Si", 0.0, 0.8333, 0.1646], ["Si", 0.0, 0.3333, 0.1646], ["C", 1.0, 0.5, 0.1782], ["C", 0.1667, 0.8333, 0.1782], ["C", 0.0, 0.0, 0.1782], ["C", 0.1667, 0.3333, 0.1782], ["C", 0.3333, 0.6667, 0.1782], ["C", 0.3333, 0.1667, 0.1782], ["C", 0.5, 0.5, 0.1782], ["C", 0.6667, 0.8333, 0.1782], ["C", 0.5, 1.0, 0.1782], ["C", 0.6667, 0.3333, 0.1782], ["C", 0.8333, 0.6667, 0.1782], ["C", 0.8333, 0.1667, 0.1782], ["Si", 1.0, 0.5, 0.2194], ["Si", 0.1667, 0.8333, 0.2194], ["Si", 0.0, 0.0, 0.2194], ["Si", 0.1667, 0.3333, 0.2194], ["Si", 0.3333, 0.6667, 0.2194], ["Si", 0.3333, 0.1667, 0.2194], ["Si", 0.5, 0.5, 0.2194], ["Si", 0.6667, 0.8333, 0.2194], ["Si", 0.5, 1.0, 0.2194], ["Si", 0.6667, 0.3333, 0.2194], ["Si", 0.8333, 0.6667, 0.2194], ["Si", 0.8333, 0.1667, 0.2194], ["C", 0.1667, 0.6667, 0.2332], ["C", 0.3333, 0.0, 0.2332], ["C", 0.1667, 0.1667, 0.2332], ["C", 0.3333, 0.5, 0.2332], ["C", 0.5, 0.8333, 0.2332], ["C", 0.5, 0.3333, 0.2332], ["C", 0.6667, 0.6667, 0.2332], ["C", 0.8333, 0.0, 0.2332], ["C", 0.6667, 0.1667, 0.2332], ["C", 0.8333, 0.5, 0.2332], ["C", 0.0, 0.8333, 0.2332], ["C", 0.0, 0.3333, 0.2332], ["H", 0.1667, 0.6667, 0.2565], ["H", 0.3333, 0.0, 0.2565], ["H", 0.1667, 0.1667, 0.2565], ["H", 0.3333, 0.5, 0.2565], ["H", 0.5, 0.8333, 0.2565], ["H", 0.5, 0.3333, 0.2565], ["H", 0.6667, 0.6667, 0.2565], ["H", 0.8333, 0.0, 0.2565], ["H", 0.6667, 0.1667, 0.2565], ["H", 0.8333, 0.5, 0.2565], ["H", 0.0, 0.8333, 0.2565], ["H", 0.0, 0.3333, 0.2565], ["N", 0.2079, 0.7344, 0.9075], ["Nb", 0.8331, 0.5054, 0.6517], ["N", 0.4587, 0.4278, 0.7652], ["N", 0.2997, 0.7779, 0.8357], ["O", 0.013, 0.5197, 0.7441], ["N", 0.3773, 0.4699, 0.8747], ["O", 0.7671, 0.2157, 0.9117], ["Nb", 0.8197, 0.0028, 0.654], ["N", 0.4777, 0.986, 0.6334], ["N", 0.6816, 0.8584, 0.9602], ["N", 0.6656, 0.3133, 0.6382], ["O", 0.7143, 0.4286, 0.7453], ["O", 0.7899, 0.3376, 0.844], ["O", 0.7923, 0.8323, 0.8566], ["Nb", 0.314, 0.8486, 0.6551], ["O", 0.7588, 0.9562, 0.9041], ["O", 0.0196, 0.3246, 0.6858], ["Sn", 0.682, 0.0337, 0.9377], ["Nb", 0.4945, 0.3416, 0.9385], ["O", 0.1953, 0.6729, 0.6844], ["O", 0.1557, 0.3275, 0.9657], ["N", 0.567, 0.327, 0.903], ["Nb", 0.4394, 0.7593, 0.8134], ["O", 0.9842, 0.0106, 0.6328], ["O", 0.1313, 0.2615, 0.7402], ["Nb", 0.1338, 0.1747, 0.9425], ["O", 0.8373, 0.1747, 0.9648], ["O", 0.4387, 0.8722, 0.7799], ["O", 0.3151, 0.4871, 0.6781], ["O", 0.5034, 0.4952, 0.9632], ["O", 0.1674, 0.8459, 0.6323], ["O", 0.4112, 0.2967, 0.8251], ["O", 0.8662, 0.5299, 0.6886], ["O", 0.5293, 0.7955, 0.8648], ["O", 0.1215, 0.3141, 0.7974], ["Nb", 0.1773, 0.6599, 0.727], ["O", 0.0354, 0.53, 0.8102], ["O", 0.7068, 0.4751, 0.8012], ["O", 0.8301, 0.282, 0.7919], ["N", 0.0108, 0.7626, 0.8493], ["Nb", 0.5608, 0.6222, 0.8699], ["O", 0.1449, 0.1756, 0.857], ["O", 0.2355, 0.8381, 0.7441], ["O", 0.9069, 0.0139, 0.6941], ["Nb", 0.7083, 0.2978, 0.8842], ["Nb", 0.0651, 0.1963, 0.7028], ["O", 0.9439, 0.8273, 0.9081], ["Sn", 0.8697, 0.4848, 0.7769], ["Nb", 0.1009, 0.7485, 0.8171], ["O", 0.2957, 0.5886, 0.7359], ["Nb", 0.866, 0.6756, 0.8786], ["O", 0.698, 0.0701, 0.6779], ["O", 0.0329, 0.1592, 0.9105], ["N", 0.9997, 0.5039, 0.634], ["O", 0.1201, 0.4298, 0.9116], ["Nb", 0.9999, 0.3407, 0.8212], ["N", 0.3294, 0.6856, 0.9626], ["O", 0.497, 0.4953, 0.6326], ["Nb", 0.67, 0.1483, 0.8231], ["O", 0.3873, 0.9818, 0.6847], ["O", 0.5426, 0.635, 0.8221], ["O", 0.0037, 0.5211, 0.9618], ["O", 0.6306, 0.3239, 0.964], ["O", 0.5005, 0.4131, 0.6954], ["O", 0.3026, 0.2842, 0.9181], ["O", 0.488, 0.9346, 0.9144], ["N", 0.222, 0.9673, 0.8034], ["O", 0.3462, 0.2007, 0.6345], ["O", 0.3172, 0.5924, 0.7933], ["O", 0.2973, 0.0218, 0.8745], ["Nb", 0.323, 0.8293, 0.9428], ["O", 0.8433, 0.1648, 0.6307], ["O", 0.3278, 0.1776, 0.964], ["O", 0.1835, 0.8559, 0.9653], ["O", 0.8304, 0.6655, 0.6329], ["O", 0.9754, 0.7007, 0.7847], ["Sn", 0.3868, 0.896, 0.8745], ["N", 0.6775, 0.8469, 0.6352], ["Nb", 0.3619, 0.9964, 0.7738], ["Sn", 0.1507, 0.4881, 0.658], ["O", 0.1839, 0.3462, 0.6324], ["O", 0.3176, 0.6758, 0.6332], ["O", 0.102, 0.4105, 0.8561], ["O", 0.2158, 0.1953, 0.684], ["O", 0.0053, 0.0005, 0.9644], ["Nb", 0.0521, 0.5507, 0.9201], ["N", 0.6551, 0.645, 0.9077], ["O", 0.4039, 0.1492, 0.7465], ["O", 0.8234, 0.6838, 0.9634], ["O", 0.5035, 0.008, 0.9653], ["N", 0.8887, 0.518, 0.8954], ["Nb", 0.5345, 0.4636, 0.8049], ["O", 0.6381, 0.9497, 0.8191], ["N", 0.5904, 0.092, 0.8623], ["O", 0.5232, 0.1355, 0.7985], ["Nb", 0.3743, 0.365, 0.6625], ["Sn", 0.2632, 0.1009, 0.8395], ["Nb", 0.5339, 0.337, 0.7309], ["O", 0.5903, 0.2373, 0.7015], ["Nb", 0.1845, 0.3305, 0.8823], ["O", 0.8671, 0.1437, 0.8406], ["Sn", 0.2667, 0.4297, 0.7649], ["Nb", 0.7408, 0.9656, 0.8627], ["O", 0.6857, 0.5479, 0.8567], ["Nb", 0.7826, 0.7867, 0.9337], ["Nb", 0.582, 0.1397, 0.6677]]}, "structure_after_r2scan": {"lattice_angstrom": [[9.228, 5.328, 0.0], [-9.228, 5.328, 0.0], [0.0, 0.0, 45.895]], "sites_fractional": [["Si", 0.0012, 0.4979, 0.5967], ["Si", 0.1651, 0.8344, 0.5962], ["Si", 0.9986, 0.0006, 0.597], ["Si", 0.1687, 0.3313, 0.5965], ["Si", 0.3325, 0.6657, 0.5966], ["Si", 0.3352, 0.1707, 0.5987], ["Si", 0.5021, 0.4988, 0.5971], ["Si", 0.6672, 0.8322, 0.5978], ["Si", 0.4978, 0.9956, 0.5958], ["Si", 0.6629, 0.3237, 0.5991], ["Si", 0.832, 0.666, 0.5973], ["Si", 0.835, 0.1639, 0.5956], ["C", 0.1664, 0.667, 0.5832], ["C", 0.3326, 0.0018, 0.5837], ["C", 0.1676, 0.1652, 0.5837], ["C", 0.3349, 0.5001, 0.5836], ["C", 0.4994, 0.83, 0.5834], ["C", 0.5021, 0.3323, 0.5838], ["C", 0.6667, 0.6658, 0.5838], ["C", 0.8328, 0.9976, 0.5822], ["C", 0.6659, 0.1629, 0.5835], ["C", 0.8311, 0.496, 0.5847], ["C", 0.9986, 0.8327, 0.5839], ["C", 0.0021, 0.3327, 0.5831], ["Si", 0.1665, 0.6667, 0.5421], ["Si", 0.333, 0.0009, 0.5424], ["Si", 0.1669, 0.1663, 0.5425], ["Si", 0.3338, 0.5003, 0.5423], ["Si", 0.5001, 0.8325, 0.5422], ["Si", 0.5007, 0.3329, 0.5427], ["Si", 0.6666, 0.6666, 0.5425], ["Si", 0.833, 0.9992, 0.5419], ["Si", 0.6662, 0.1662, 0.5423], ["Si", 0.8322, 0.4987, 0.5428], ["Si", 0.9995, 0.8333, 0.5424], ["Si", 0.0006, 0.3332, 0.5421], ["C", 0.1667, 0.5, 0.5287], ["C", 0.3333, 0.8333, 0.5287], ["C", 0.1667, 1.0, 0.5287], ["C", 0.3333, 0.3333, 0.5287], ["C", 0.5, 0.6667, 0.5287], ["C", 0.5, 0.1667, 0.5287], ["C", 0.6667, 0.5, 0.5287], ["C", 0.8333, 0.8333, 0.5287], ["C", 0.6667, 1.0, 0.5287], ["C", 0.8333, 0.3333, 0.5287], ["C", 0.0, 0.6667, 0.5287], ["C", 0.0, 0.1667, 0.5287], ["Si", 0.1667, 0.5, 0.4874], ["Si", 0.3333, 0.8333, 0.4874], ["Si", 0.1667, 1.0, 0.4874], ["Si", 0.3333, 0.3333, 0.4874], ["Si", 0.5, 0.6667, 0.4874], ["Si", 0.5, 0.1667, 0.4874], ["Si", 0.6667, 0.5, 0.4874], ["Si", 0.8333, 0.8333, 0.4874], ["Si", 0.6667, 1.0, 0.4874], ["Si", 0.8333, 0.3333, 0.4874], ["Si", 0.0, 0.6667, 0.4874], ["Si", 0.0, 0.1667, 0.4874], ["C", 0.1667, 0.6667, 0.4736], ["C", 0.3333, 0.0, 0.4736], ["C", 0.1667, 0.1667, 0.4736], ["C", 0.3333, 0.5, 0.4736], ["C", 0.5, 0.8333, 0.4736], ["C", 0.5, 0.3333, 0.4736], ["C", 0.6667, 0.6667, 0.4736], ["C", 0.8333, 0.0, 0.4736], ["C", 0.6667, 0.1667, 0.4736], ["C", 0.8333, 0.5, 0.4736], ["C", 0.0, 0.8333, 0.4736], ["C", 0.0, 0.3333, 0.4736], ["Si", 0.1667, 0.6667, 0.4325], ["Si", 0.3333, 0.0, 0.4325], ["Si", 0.1667, 0.1667, 0.4325], ["Si", 0.3333, 0.5, 0.4325], ["Si", 0.5, 0.8333, 0.4325], ["Si", 0.5, 0.3333, 0.4325], ["Si", 0.6667, 0.6667, 0.4325], ["Si", 0.8333, 0.0, 0.4325], ["Si", 0.6667, 0.1667, 0.4325], ["Si", 0.8333, 0.5, 0.4325], ["Si", 0.0, 0.8333, 0.4325], ["Si", 0.0, 0.3333, 0.4325], ["C", 1.0, 0.5, 0.4189], ["C", 0.1667, 0.8333, 0.4189], ["C", 0.0, 0.0, 0.4189], ["C", 0.1667, 0.3333, 0.4189], ["C", 0.3333, 0.6667, 0.4189], ["C", 0.3333, 0.1667, 0.4189], ["C", 0.5, 0.5, 0.4189], ["C", 0.6667, 0.8333, 0.4189], ["C", 0.5, 1.0, 0.4189], ["C", 0.6667, 0.3333, 0.4189], ["C", 0.8333, 0.6667, 0.4189], ["C", 0.8333, 0.1667, 0.4189], ["Si", 1.0, 0.5, 0.3777], ["Si", 0.1667, 0.8333, 0.3777], ["Si", 0.0, 0.0, 0.3777], ["Si", 0.1667, 0.3333, 0.3777], ["Si", 0.3333, 0.6667, 0.3777], ["Si", 0.3333, 0.1667, 0.3777], ["Si", 0.5, 0.5, 0.3777], ["Si", 0.6667, 0.8333, 0.3777], ["Si", 0.5, 1.0, 0.3777], ["Si", 0.6667, 0.3333, 0.3777], ["Si", 0.8333, 0.6667, 0.3777], ["Si", 0.8333, 0.1667, 0.3777], ["C", 0.1667, 0.6667, 0.3639], ["C", 0.3333, 0.0, 0.3639], ["C", 0.1667, 0.1667, 0.3639], ["C", 0.3333, 0.5, 0.3639], ["C", 0.5, 0.8333, 0.3639], ["C", 0.5, 0.3333, 0.3639], ["C", 0.6667, 0.6667, 0.3639], ["C", 0.8333, 0.0, 0.3639], ["C", 0.6667, 0.1667, 0.3639], ["C", 0.8333, 0.5, 0.3639], ["C", 0.0, 0.8333, 0.3639], ["C", 0.0, 0.3333, 0.3639], ["H", 0.1667, 0.6667, 0.3406], ["H", 0.3333, 0.0, 0.3406], ["H", 0.1667, 0.1667, 0.3406], ["H", 0.3333, 0.5, 0.3406], ["H", 0.5, 0.8333, 0.3406], ["H", 0.5, 0.3333, 0.3406], ["H", 0.6667, 0.6667, 0.3406], ["H", 0.8333, 0.0, 0.3406], ["H", 0.6667, 0.1667, 0.3406], ["H", 0.8333, 0.5, 0.3406], ["H", 0.0, 0.8333, 0.3406], ["H", 0.0, 0.3333, 0.3406], ["Si", 0.0004, 0.5018, 0.9981], ["Si", 0.1677, 0.8353, 0.0007], ["Si", 0.9996, 0.9988, 0.0013], ["Si", 0.1647, 0.3341, 0.002], ["Si", 0.3316, 0.6672, 0.0], ["Si", 0.3351, 0.1694, 0.0007], ["Si", 0.4989, 0.4999, 0.0001], ["Si", 0.668, 0.8334, 0.9987], ["Si", 0.5021, 0.0012, 0.0008], ["Si", 0.6615, 0.3337, 0.999], ["Si", 0.8312, 0.667, 0.0004], ["Si", 0.8327, 0.1666, 0.9997], ["C", 0.1645, 0.6667, 0.0136], ["C", 0.3349, 0.0023, 0.0137], ["C", 0.1667, 0.1667, 0.0143], ["C", 0.3324, 0.5008, 0.0136], ["C", 0.5013, 0.8335, 0.0134], ["C", 0.4989, 0.3341, 0.0144], ["C", 0.6657, 0.6672, 0.0137], ["C", 0.8335, 0.0001, 0.0137], ["C", 0.6669, 0.1693, 0.0132], ["C", 0.8323, 0.4995, 0.0121], ["C", 0.9995, 0.8324, 0.0137], ["C", 0.9983, 0.3351, 0.0132], ["Si", 0.1658, 0.6662, 0.0546], ["Si", 0.334, 0.0006, 0.0549], ["Si", 0.1668, 0.1666, 0.0552], ["Si", 0.3333, 0.5004, 0.0548], ["Si", 0.5005, 0.8331, 0.0546], ["Si", 0.4998, 0.3332, 0.055], ["Si", 0.6663, 0.667, 0.0547], ["Si", 0.833, 0.9997, 0.0547], ["Si", 0.6666, 0.1673, 0.0545], ["Si", 0.8331, 0.4996, 0.0541], ["Si", 0.9997, 0.8328, 0.055], ["Si", 0.9993, 0.3339, 0.0546], ["C", 0.1667, 0.5, 0.0685], ["C", 0.3333, 0.8333, 0.0685], ["C", 0.1667, 1.0, 0.0685], ["C", 0.3333, 0.3333, 0.0685], ["C", 0.5, 0.6667, 0.0685], ["C", 0.5, 0.1667, 0.0685], ["C", 0.6667, 0.5, 0.0685], ["C", 0.8333, 0.8333, 0.0685], ["C", 0.6667, 1.0, 0.0685], ["C", 0.8333, 0.3333, 0.0685], ["C", 0.0, 0.6667, 0.0685], ["C", 0.0, 0.1667, 0.0685], ["Si", 0.1667, 0.5, 0.1097], ["Si", 0.3333, 0.8333, 0.1097], ["Si", 0.1667, 1.0, 0.1097], ["Si", 0.3333, 0.3333, 0.1097], ["Si", 0.5, 0.6667, 0.1097], ["Si", 0.5, 0.1667, 0.1097], ["Si", 0.6667, 0.5, 0.1097], ["Si", 0.8333, 0.8333, 0.1097], ["Si", 0.6667, 1.0, 0.1097], ["Si", 0.8333, 0.3333, 0.1097], ["Si", 0.0, 0.6667, 0.1097], ["Si", 0.0, 0.1667, 0.1097], ["C", 0.1667, 0.6667, 0.1235], ["C", 0.3333, 0.0, 0.1235], ["C", 0.1667, 0.1667, 0.1235], ["C", 0.3333, 0.5, 0.1235], ["C", 0.5, 0.8333, 0.1235], ["C", 0.5, 0.3333, 0.1235], ["C", 0.6667, 0.6667, 0.1235], ["C", 0.8333, 0.0, 0.1235], ["C", 0.6667, 0.1667, 0.1235], ["C", 0.8333, 0.5, 0.1235], ["C", 0.0, 0.8333, 0.1235], ["C", 0.0, 0.3333, 0.1235], ["Si", 0.1667, 0.6667, 0.1646], ["Si", 0.3333, 0.0, 0.1646], ["Si", 0.1667, 0.1667, 0.1646], ["Si", 0.3333, 0.5, 0.1646], ["Si", 0.5, 0.8333, 0.1646], ["Si", 0.5, 0.3333, 0.1646], ["Si", 0.6667, 0.6667, 0.1646], ["Si", 0.8333, 0.0, 0.1646], ["Si", 0.6667, 0.1667, 0.1646], ["Si", 0.8333, 0.5, 0.1646], ["Si", 0.0, 0.8333, 0.1646], ["Si", 0.0, 0.3333, 0.1646], ["C", 1.0, 0.5, 0.1782], ["C", 0.1667, 0.8333, 0.1782], ["C", 0.0, 0.0, 0.1782], ["C", 0.1667, 0.3333, 0.1782], ["C", 0.3333, 0.6667, 0.1782], ["C", 0.3333, 0.1667, 0.1782], ["C", 0.5, 0.5, 0.1782], ["C", 0.6667, 0.8333, 0.1782], ["C", 0.5, 1.0, 0.1782], ["C", 0.6667, 0.3333, 0.1782], ["C", 0.8333, 0.6667, 0.1782], ["C", 0.8333, 0.1667, 0.1782], ["Si", 1.0, 0.5, 0.2194], ["Si", 0.1667, 0.8333, 0.2194], ["Si", 0.0, 0.0, 0.2194], ["Si", 0.1667, 0.3333, 0.2194], ["Si", 0.3333, 0.6667, 0.2194], ["Si", 0.3333, 0.1667, 0.2194], ["Si", 0.5, 0.5, 0.2194], ["Si", 0.6667, 0.8333, 0.2194], ["Si", 0.5, 1.0, 0.2194], ["Si", 0.6667, 0.3333, 0.2194], ["Si", 0.8333, 0.6667, 0.2194], ["Si", 0.8333, 0.1667, 0.2194], ["C", 0.1667, 0.6667, 0.2332], ["C", 0.3333, 0.0, 0.2332], ["C", 0.1667, 0.1667, 0.2332], ["C", 0.3333, 0.5, 0.2332], ["C", 0.5, 0.8333, 0.2332], ["C", 0.5, 0.3333, 0.2332], ["C", 0.6667, 0.6667, 0.2332], ["C", 0.8333, 0.0, 0.2332], ["C", 0.6667, 0.1667, 0.2332], ["C", 0.8333, 0.5, 0.2332], ["C", 0.0, 0.8333, 0.2332], ["C", 0.0, 0.3333, 0.2332], ["H", 0.1667, 0.6667, 0.2565], ["H", 0.3333, 0.0, 0.2565], ["H", 0.1667, 0.1667, 0.2565], ["H", 0.3333, 0.5, 0.2565], ["H", 0.5, 0.8333, 0.2565], ["H", 0.5, 0.3333, 0.2565], ["H", 0.6667, 0.6667, 0.2565], ["H", 0.8333, 0.0, 0.2565], ["H", 0.6667, 0.1667, 0.2565], ["H", 0.8333, 0.5, 0.2565], ["H", 0.0, 0.8333, 0.2565], ["H", 0.0, 0.3333, 0.2565], ["N", 0.2121, 0.7178, 0.9073], ["Nb", 0.8334, 0.4984, 0.6517], ["N", 0.4608, 0.397, 0.7654], ["N", 0.3065, 0.7401, 0.8368], ["O", 0.0071, 0.4854, 0.7437], ["N", 0.383, 0.4342, 0.8701], ["O", 0.7775, 0.1752, 0.9092], ["Nb", 0.8217, 0.994, 0.6535], ["N", 0.4767, 0.9776, 0.6331], ["N", 0.6802, 0.8386, 0.9607], ["N", 0.6664, 0.3066, 0.6379], ["O", 0.7142, 0.3951, 0.7463], ["O", 0.795, 0.3036, 0.8438], ["O", 0.8054, 0.8047, 0.8571], ["Nb", 0.3155, 0.8378, 0.6551], ["O", 0.7571, 0.9133, 0.9055], ["O", 0.0272, 0.3165, 0.687], ["Sn", 0.6833, 0.0095, 0.9381], ["Nb", 0.517, 0.3634, 0.9351], ["O", 0.1951, 0.6552, 0.6851], ["O", 0.1558, 0.3223, 0.9659], ["N", 0.5744, 0.291, 0.9034], ["Nb", 0.4475, 0.724, 0.8144], ["O", 0.9864, 0.0061, 0.6324], ["O", 0.1277, 0.2279, 0.7412], ["Nb", 0.1527, 0.1734, 0.9445], ["O", 0.8303, 0.1619, 0.9645], ["O", 0.4375, 0.8316, 0.7811], ["O", 0.3204, 0.4798, 0.6772], ["O", 0.4993, 0.4937, 0.965], ["O", 0.1693, 0.8393, 0.6327], ["O", 0.4205, 0.2627, 0.8247], ["O", 0.8617, 0.5164, 0.6888], ["O", 0.5367, 0.7601, 0.8661], ["O", 0.1266, 0.2792, 0.7983], ["Nb", 0.1739, 0.626, 0.7271], ["O", 0.044, 0.4955, 0.8098], ["O", 0.7093, 0.4423, 0.8019], ["O", 0.8351, 0.2498, 0.792], ["N", 0.0237, 0.7253, 0.8496], ["Nb", 0.563, 0.5859, 0.8709], ["O", 0.1508, 0.1459, 0.8555], ["O", 0.2367, 0.8028, 0.7452], ["O", 0.9068, 0.9976, 0.6933], ["Nb", 0.718, 0.2681, 0.8844], ["Nb", 0.0633, 0.1784, 0.7029], ["O", 0.9217, 0.7805, 0.9085], ["Sn", 0.8707, 0.4488, 0.7775], ["Nb", 0.1105, 0.714, 0.8168], ["O", 0.29, 0.5525, 0.7368], ["Nb", 0.88, 0.6393, 0.8788], ["O", 0.7014, 0.0596, 0.678], ["O", 0.0541, 0.1361, 0.9102], ["N", 0.0011, 0.4971, 0.6345], ["O", 0.1414, 0.4138, 0.9114], ["Nb", 0.0036, 0.3056, 0.8218], ["N", 0.3248, 0.6783, 0.9629], ["O", 0.4997, 0.4901, 0.6328], ["Nb", 0.674, 0.113, 0.8235], ["O", 0.3926, 0.9637, 0.6853], ["O", 0.56, 0.6076, 0.8232], ["O", 0.0052, 0.5072, 0.9621], ["O", 0.6389, 0.3354, 0.9634], ["O", 0.4957, 0.3912, 0.6969], ["O", 0.3188, 0.2879, 0.9179], ["O", 0.4922, 0.9103, 0.9143], ["N", 0.2273, 0.9331, 0.8034], ["O", 0.3478, 0.1951, 0.6342], ["O", 0.3293, 0.5529, 0.795], ["O", 0.2993, 0.9918, 0.8735], ["Nb", 0.3235, 0.8222, 0.9431], ["O", 0.8417, 0.1584, 0.6309], ["O", 0.3333, 0.1808, 0.9641], ["O", 0.1849, 0.8501, 0.9651], ["O", 0.8311, 0.6592, 0.6331], ["O", 0.9778, 0.6633, 0.7856], ["Sn", 0.386, 0.864, 0.8751], ["N", 0.6767, 0.8404, 0.6351], ["Nb", 0.3669, 0.9618, 0.7735], ["Sn", 0.1508, 0.4763, 0.6578], ["O", 0.1823, 0.338, 0.6322], ["O", 0.3186, 0.668, 0.6332], ["O", 0.1007, 0.3756, 0.857], ["O", 0.2146, 0.1865, 0.6831], ["O", 0.0146, 0.0028, 0.9651], ["Nb", 0.0685, 0.5292, 0.9214], ["N", 0.6198, 0.5778, 0.9131], ["O", 0.4106, 0.1175, 0.7471], ["O", 0.8248, 0.675, 0.9645], ["O", 0.5043, 0.9968, 0.9645], ["N", 0.9012, 0.4838, 0.8962], ["Nb", 0.5377, 0.433, 0.8048], ["O", 0.6427, 0.9131, 0.8202], ["N", 0.5893, 0.0604, 0.8616], ["O", 0.5296, 0.0975, 0.798], ["Nb", 0.3801, 0.3573, 0.6625], ["Sn", 0.2679, 0.07, 0.8383], ["Nb", 0.5355, 0.308, 0.7309], ["O", 0.5895, 0.2178, 0.7008], ["Nb", 0.1894, 0.2979, 0.882], ["O", 0.869, 0.108, 0.8409], ["Sn", 0.2676, 0.395, 0.7651], ["Nb", 0.7463, 0.9297, 0.8634], ["O", 0.6991, 0.5192, 0.8594], ["Nb", 0.7612, 0.7468, 0.934], ["Nb", 0.5864, 0.1272, 0.6661]]}, "definitions": "The barrier for holes is the channel's valence edge less the insulator's, and that for electrons is the insulator's conduction edge less the channel's. By our own rule, the glass's valence edge passes over one filled level for every 20 anions, which in oxides usually puts it 0.2 to 0.7 eV under the highest, and with nitrogen can put it further. Its conduction edge passes over up to as many empty levels that are spread over fewer than ten atoms.", "run_times": ["r²SCAN and HSE06 on the channel's crystal (8 atoms): 8 s on 16 vCPUs (Intel Xeon).", "melt, quench and vibrations of the glass with PET-MAD, 6 runs (102 atoms): 1,849 to 1,999 s each on 4 vCPUs (AMD EPYC).", "r²SCAN relaxation of the glass in the DFT code, 6 runs (102 atoms): 326 to 977 s each on 16 vCPUs (Intel Xeon).", "levels of the glass in the DFT code, once with HSE06 and twice with dielectric-dependent PBE0, 6 runs (102 atoms): 432 to 887 s each on 16 vCPUs (Intel Xeon).", "melt and quench of the insulator on the channel with PET-MAD, 10 runs (274 atoms): 1,316 to 1,963 s each on 16 vCPUs (AMD EPYC).", "r²SCAN relaxation of the stack in the DFT code, 10 runs (370 atoms): 217 to 728 s each on 16 vCPUs (Intel Xeon)."]}